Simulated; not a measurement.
{"formula": "Ta2NiAl", "space_group": "P4mm", "property": "plasma frequency and Fermi velocity", "method": {"name": "r²SCAN", "program": "The DFT code and BoltzTraP2 26.3.1", "known_error": "In our tests on 28 metals, its plasma frequencies missed the measured ones by 13% in the median and were mostly too high, most of all in the magnets Fe and FeSn, at 1.7 and 2.6 times the measured."}, "notes": ["BoltzTraP2 interpolated the bands from 765 irreducible k-points. The sums over the Fermi surface are at 300 K, without spin–orbit coupling. The plasma frequency is Drude's, unscreened. All electrons are taken to have one mean free path λ, which isn't calculated. Correlations that make electrons heavier are left out."], "values": {"plasma_frequency_eV": 4.47, "rms_fermi_velocity_1e5_m_per_s": 4.55, "resistivity_times_mean_free_path_1e-16_ohm_m2": 11.9, "lowest_plasma_frequency_eV": 3.71, "highest_plasma_frequency_eV": 4.8, "resistivity_times_mean_free_path_along_best_axis_1e-16_ohm_m2": 10.3, "resistivity_times_mean_free_path_along_worst_axis_1e-16_ohm_m2": 17.1}, "structure": {"cell": {"a": 2.815, "c": 7.617}, "sites": [["Ta", "1a", 0, 0, 0], ["Ta", "1b", 0.5, 0.5, 0.3081], ["Ni", "1a", 0, 0, 0.5463], ["Al", "1b", 0.5, 0.5, 0.7331]], "relaxed_in": "r²SCAN", "starting_structure": "a calculated one from the Alexandria database"}, "ground_state": {"method": "r²SCAN", "program": "dft", "energy_above_hull_meV_per_atom": 96, "magnetic_order": "none"}, "notes_on_the_results": {"notes": ["The plasma frequency is 4.80 eV in the ab plane and 3.71 along c, with a root mean square of 4.47. On their own k-mesh, these sums have 0.56 states per eV and atom at the Fermi level.", "The resistivity times λ is 10.3 × 10⁻¹⁶ Ω m² in the ab plane and 17.1 along c, with a harmonic mean of 11.9."]}, "run_times": {"this_property": ["r²SCAN single point with band energies, 5 runs (4 atoms, 726 k-points): from 11 s (bands at 126 k-points) to 36 s (bands at 320 k-points) on 4 vCPUs, summing to 93 s.", "BoltzTraP2, band interpolation and Boltzmann transport, 3 runs (4 atoms, 4 bands): from 6 s (126 irreducible k-points) to 11 s (765 irreducible k-points) on 4 vCPUs (AMD EPYC), summing to 24 s.", "Together these used 7.8 vCPU-minutes."]}}